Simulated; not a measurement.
{"formula": "Bi2OS2", "space_group": "P4/nmm", "property": "point defect", "of": {"defect": "Bi vacancy", "site": ["Bi", "2c", 0.25, 0.25, 0.6331]}, "method": {"name": "HSE06 supercell at one k-point, with the atoms held where r²SCAN+rVV10 left them after a search in PBEsol, and corrected for its size", "program": "VASP 6.6.1, with our DFT code for the band gap and the permittivities, our DFT code for the step to the valence-band top, and pydefect 0.10.1 for the correction", "known_error": "This sort of defect wasn't checked systematically, but donors' levels deeper than 0.1 eV were 0.3 eV from measured ones on average, and anion vacancies' 0.5 eV. Any check of this hybrid's levels against measurement, here or in the notes, used r²SCAN's step from the supercell's highest filled level to the valence-band top. None was repeated with the hybrid's own step, which is used here. That step is calculated in our DFT code, and is taken to be the same in VASP."}, "notes": ["Charges from +3 to −3 were calculated, in a supercell of 80 atoms whose images lie 11.2 Å apart. There, at one mean-value k-point, away from Γ, VASP relaxed 48 defect structures with PBEsol, and then, with r²SCAN+rVV10, the best at each charge that the defect held. A relaxation stops, often at its first step in the second functional, once it is predicted to gain under 4 meV more in the first or 8 meV in the second, and that gain is counted. One that runs out of steps may have up to 50 meV left. The size correction (after Kumagai and Oba) uses a static permittivity of 27 to over 200 by axis. Of two sites it is on the one that is lowest at a charge of −3, by 2.08 eV in PBEsol. Its other charges were started only there, and on another site its levels may differ.", "The remaining notes are on the crystal's structure and ground state.", "The ground state's two gaps alone don't show whether spin–orbit coupling has inverted the bands.", "Without spin–orbit coupling, the gap in r²SCAN+rVV10 of a compound of Pb, Bi or Po can be far wider than the real one, as it is in PbTe and Bi₂Te₃.", "With spin–orbit coupling a gap in r²SCAN+rVV10 is usually too narrow, unless the bands are inverted, so it needn't be nearer the real one than the gap without."], "caution": "Some of these results are doubtful; see the notes after them.", "values": {"host_band_gap_eV": 1.28, "stable_charges": [3, 1, -3], "further_charges_may_be_stable": true, "transition_levels": [{"charges": "+3/+1", "above_valence_band_eV": 0.09, "below_conduction_band_eV": 1.2}, {"charges": "+1/-3", "above_valence_band_eV": 0.71, "below_conduction_band_eV": 0.57}]}, "structure": {"origin_choice": 2, "cell": {"a": 3.948, "c": 13.912}, "sites": [["Bi", "2c", 0.25, 0.25, 0.0898], ["Bi", "2c", 0.25, 0.25, 0.6331], ["O", "2a", 0.75, 0.25, 0], ["S", "2c", 0.25, 0.25, 0.3924], ["S", "2c", 0.25, 0.25, 0.813]], "relaxed_in": "r²SCAN+rVV10", "starting_structure": "a calculated one from the Materials Project"}, "ground_state": {"method": "r²SCAN+rVV10", "program": "our DFT code", "energy_above_hull_meV_per_atom": 0, "magnetic_order": "none"}, "notes_on_the_results": {"notes": ["VASP then ran HSE06 on eight of the defect's structures and on the perfect cell, with the atoms held. Those are the states that were stable in r²SCAN or might become so, and the hybrid hasn't tested any other charge. The valence-band top is the perfect cell's highest level, moved by HSE06's own step from its k-point to the true top, and the gap of 1.3 eV is HSE06's by our DFT code. These values leave out spin–orbit coupling, which narrows the ground state's gap by 0.59 eV. The step from the perfect cell's highest filled level to the valence-band top is 0.41 eV, by two HSE06 runs in our DFT code on r²SCAN+rVV10's structures: the perfect supercell at its one k-point, and the crystal's own cell on a k-mesh. Having only one k-point shifts that level, usually downwards through the exact exchange, and counting the step from it cancels that error.", "A hybrid can put a charge's structures and spins in another order than r²SCAN+rVV10 does, and tends to favour bonds between anions. So any other one that r²SCAN+rVV10 had relaxed was to be repeated too, if by r²SCAN+rVV10's differences of energy it would come within 0.2 eV of being stable in HSE06, or within 0.8 eV where it has more such bonds than r²SCAN+rVV10's choice. That added two runs, at a charge of +1 and 0, but none of them changes the stable states.", "As the Fermi level rises through the gap, the defect's charge goes from +3 to +1, then −3. (+3/+1) lies 0.09 eV above the valence-band top and 1.20 eV below the conduction-band bottom. It takes more than one electron at once (negative U), and there the charge +2 lies 0.34 eV higher. (+1/−3) lies 0.71 eV above the valence-band top and 0.57 eV below the conduction-band bottom. It takes more than one electron at once (negative U), and there the charge 0 lies 0.47 eV higher, −1 lies 0.02 eV higher and −2 lies 0.70 eV higher by a hydrogen-like estimate.", "At a charge of −3, its 5 nearest S (at first 2.50 to 2.81 Å away) move by under 0.05 Å on average. At a charge of +1, one S atom nearby moves 2.0 Å, into the empty site, and then has 2 S at 2.08 Å. At a charge of +3, one S atom nearby moves 3.4 Å, into the empty site, and then has 3 S at 2.05 to 2.17 Å.", "At a charge of −1 or above, the vacancy's holes can bond the anions around it in many ways. So further starting structures brought those anions together, or moved one towards the empty site. The most promising new structures, if any, were also relaxed in r²SCAN+rVV10, and count where it finds them clearly lower. A still lower one isn't ruled out. That near the valence-band top, and at so high a charge, (+3/+1) may not lie in the gap at all, given the error of the correction for the cell's size.", "At a charge of +3 it has in effect become S on Bi's site beside a vacancy of S. No barrier to that change was calculated, so a plain vacancy may persist, with other levels. Only the nearest neighbours are listed, so longer bonds may be left out."]}, "run_times": {"this_property": ["Our DFT code, r²SCAN single point, 2 runs (10 atoms): 8 s (50 k-points) and 13 s (196 k-points) on 4 vCPUs (Intel Xeon).", "Our DFT code, r²SCAN single point with band energies, 7 runs (10 atoms): from 5 s (50 k-points, bands at 15 k-points) to 15 s (50 k-points, bands at 4 k-points) on 4 vCPUs, summing to 62 s.", "Our DFT code, HSE06 single point with band energies (10 atoms, 98 k-points, bands at 2 k-points): 73 s on 16 vCPUs (AMD EPYC).", "Our DFT code, r²SCAN DFPT Γ-point phonons, permittivity and Born charges with their ground state (10 atoms, 128 k-points, 432-point k-mesh for the density and further k-points of its own for the field's response): 80 s on 16 vCPUs (AMD EPYC).", "Our DFT code, r²SCAN DFPT Γ-point phonons with their ground state (10 atoms, 400 k-points): 72 s on 16 vCPUs (AMD EPYC).", "pydefect, finite-size charge corrections, 68 runs: 2 to 12 s each on 4 vCPUs, summing to 3.7 min.", "Our DFT code, HSE06 single point of the perfect supercell for the step to the valence-band top (80 atoms, 1 k-point): 40 s on 16 vCPUs (Intel Xeon).", "Our DFT code, HSE06 single point with band edges for the step to the valence-band top (10 atoms, 98 k-points): 18 s on 16 vCPUs (Intel Xeon).", "Its runs, timed or not, include those on the perfect crystal, and the semilocal search for the defect's structures."]}}